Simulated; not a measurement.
{"formula": "Li3Mg2PaSe6", "space_group": "C2/m", "property": "spin–orbit splittings at the band edges", "method": {"name": "r²SCAN with spin–orbit coupling", "program": "dft", "known_error": "In our tests on 11 semiconductors with no atom heavier than tellurium, r²SCAN's split-off energies were typically 5% under the measured ones (in Carrier and Wei, arXiv:cond-mat/0403409), while its gaps are usually too narrow, and its spin splittings have had only one test against measurement (Sakano et al., arXiv:1205.3005)."}, "notes": ["The bands, and so the gap, were made self-consistent with spin–orbit coupling, with no atom moved.", "The crystal has an inversion, which with time reversal keeps every level twofold, so no band's spins are split.", "Coordinates of k are in the reciprocal axes of the conventional cell.", "The remaining notes are on the crystal's structure and ground state.", "Few compounds of Pa have been made, so a missing competing phase is likelier than usual.", "The gap in r²SCAN is typically 20 to 30% too narrow, by our tests.", "With spin–orbit coupling a gap in r²SCAN is usually too narrow, so it needn't be nearer the real one than the gap without."], "values": {"r²SCAN_gap_without_the_coupling_eV": 1.8, "r²SCAN_gap_with_the_coupling_eV": 1.68, "valence_top_at": "zone-boundary point k = (0, 1, 0)", "conduction_bottom_at": "near k = (0.17, 0, 0.42)", "valence_spin_splitting_meV": 0, "valence_spin_splitting_coefficient_α_eV_Å": 0, "conduction_spin_splitting_meV": 0, "conduction_spin_splitting_coefficient_α_eV_Å": 0}, "structure": {"cell": {"a": 6.782, "b": 11.745, "c": 6.838, "beta": 109.27}, "sites": [["Li", "2a", 0, 0, 0], ["Li", "4g", 0, 0.3351, 0], ["Mg", "4h", 0, 0.1669, 0.5], ["Pa", "2d", 0, 0.5, 0.5], ["Se", "4i", 0.2457, 0, 0.7445], ["Se", "8j", 0.2494, 0.3322, 0.746]], "relaxed_in": "r²SCAN", "starting_structure": "a calculated one from the Alexandria database"}, "ground_state": {"method": "r²SCAN", "program": "dft", "energy_above_hull_meV_per_atom": 0, "magnetic_order": "none"}, "notes_on_the_results": {"notes": ["Without the coupling, neither edge is a threefold level that lies clear of the other bands, so no split-off energy is given."]}, "run_times": {"this_property": ["r²SCAN+SOC single point with band energies (12 atoms, 32 k-points, with a search for the band edges over many further k-points): 25 s on 16 vCPUs (Intel Xeon)."]}}